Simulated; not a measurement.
{"title": "H* + H* → H₂(g), at the two atoms of one dimer (Ge–H and Si–H) on H-covered Ge(001)-2×1", "sort": "recombinative desorption", "process": "epitaxy on Ge from the vapour, or its doping, pretreatment or contamination", "equation": "H* + H* → H₂(g)", "surface": "H-covered Ge(001)-2×1: rows of dimers, eight to a cell. Each dangling bond bears H. The site is the two atoms of one dimer (Ge and Si), which each bear H. In the equation, * marks a group on the surface.", "series": [{"series": "recombinative desorption, as the site's atoms change (reaction: H* + H* → H₂(g); crystal: Ge; face: (001)-2×1; cover of the other sites: H; site: the two atoms of one dimer)", "what_changes": "the site's atoms", "here": "at the two atoms of one dimer (Ge–H and Si–H)"}, {"series": "recombinative desorption, as the cover of the other sites changes (reaction: H* + H* → H₂(g); crystal: Ge; face: (001)-2×1; at the two atoms of one dimer (Ge–H and Si–H))", "what_changes": "the cover of the other sites", "here": "H"}, {"series": "recombinative desorption, as the reaction changes (crystal: Ge; face: (001)-2×1; cover of the other sites: H; site: the two atoms of one dimer; site's atoms: Ge and Si)", "what_changes": "the reaction", "here": "H* + H* → H₂(g), at the two atoms of one dimer (Ge–H and Si–H)"}, {"series": "recombinative desorption, as the site changes (reaction: H* + H* → H₂(g); crystal: Ge; face: (001)-2×1; cover of the other sites: H; site's atoms: Ge and Si)", "what_changes": "the site", "here": "at the two atoms of one dimer (Ge–H and Si–H)"}], "method": {"slab": "The slab has 7 atomic layers, and was built at the bulk's r²SCAN+rVV10 lattice constants. Its lowest two layers are held, as is the underside's ending of H. The top's reconstruction and cover were chosen, and weren't tested against others. For this record DFT relaxed all but the 64 held atoms of the slab's 160 (Ge₁₁₁SiH₄₈), in a periodic cell of 16.00 by 16.00 Å at 90° (2.56 nm²) that is 25 Å high.", "dft": "Plane-wave PAW DFT in our DFT code, with a cutoff of 510 eV (around which the plane waves fade out), the single k-point (0.25, 0.25), Gaussian smearing of 0.02 eV and a dipole correction. Each gas is one molecule in a box, at the same cutoff. Structures were converged on r²SCAN+rVV10's own forces, to 0.03 eV/Å unless a doubt says otherwise, by our optimiser, in which a learned potential only chooses the next point. Each energy is then a single point with a search for lower electronic states, magnetic ones included. The values in HSE06-D3(BJ), rev-vdW-DF2 and RPBE are such single points on r²SCAN+rVV10's structures, and not those methods' own minima or saddles. RPBE has no dispersion term, so can put a state that dispersion binds, as it does a large adsorbed molecule, far too high.", "search": "Paths were searched with the potential PET-MAD (PET-MAD-S 1.6, learned from r²SCAN without spin), with D3(BJ) added. From 3 choices of reacting atoms it relaxed 189 poses with the bonds half made, tried to climb from 3 of them to saddles, and drove the bonds from 20 other starts, and found 23 paths, repeats included. 2 of the lowest paths were then tried in DFT. The record gives one that runs downhill from the gas if there is one, and otherwise the lowest, preferring those without side reactions. Each saddle has a negative curvature in DFT, and was followed down on both sides. A lower path, or another reaction altogether, may exist.", "clusters": "A value “on a cluster” is the slab's in HSE06-D3(BJ), plus the named method's less HSE06-D3(BJ)'s on H14Ge8Si, which is cut from each structure around the reacting atoms, with H on its 12 cut bonds. A gas is its own cluster. Those runs are our DFT code's, all-electron and scalar-relativistic, with the functionals in x2c-TZVPPall with added diffuse functions, and with no counterpoise correction. Whatever the cluster leaves out, such as most of a molecule's binding by dispersion, stays the hybrid's. As a test of the cut, the change from r²SCAN+rVV10 to HSE06-D3(BJ) in the barrier differs by 0.01 eV between cluster and slab, or 0% of that value.", "zero_point_terms": "They are harmonic, from the vibrations of 8 atoms at and around the reacting bonds, with all the others held. Each is for r²SCAN+rVV10's own states, and needn't suit a method whose value is between others."}, "known_errors": ["This sort of step missed our check against measurements. Against 6 measured barriers to the desorption of H₂ from Si, Ge and diamond, and of HCl and HBr from Ge, with zero-point terms added and the lowest of our mechanisms for each, r²SCAN+rVV10 was off by 0.33 eV on average (15% of their mean size), and too high in 4. On the same structures the error was 0.34 eV (15%) in HSE06-D3(BJ), 0.43 eV (19%) in rev-vdW-DF2, 0.49 eV (21%) in RPBE. Of 8 differences over 0.3 eV between those cases, r²SCAN+rVV10 had the right sign in 8, and was off by 0.63 eV (39%) on average. Most of the references rest on desorption peaks with an assumed prefactor, and are uncertain by about 15%. The largest misses, on diamond, are each for one mechanism. ", "In 94 random steps of this kind, a second search with two to four times the tries found a path more than 0.1 eV lower, or one with no barrier, in 6, where barriers averaged 1.0 eV. Six slower ones hadn't ended, and neither search can find a mechanism that wasn't among its routes.", "On our structures, mostly of non-metals, VASP's single points repeated 133 of r²SCAN+rVV10's barriers to 0.008 eV on average (1% of their mean size), and 159 reaction energies to 0.012 eV (1%). A finer k-mesh moved such values by under 0.01 eV on average (under 1%), and by 0.17 eV at most.", "Energies are electronic ones, extrapolated to no smearing, with no zero-point, thermal or entropy terms and no spin–orbit coupling. They hold for this slab and coverage, and the slab's size wasn't varied for this case."], "doubts": ["Some of these results are doubtful; see the notes after them."], "reacting_bonds": {"site_and_mechanism": "the two groups join and leave", "bonds_to_form": ["H159–H160"], "bonds_to_break": ["Ge11–H159", "Si12–H160"], "pairs_that_the_search_drew_together": ["Ge11–H160"]}, "outcome": "One saddle was found on the path.", "values": [{"quantity": "barrier", "definition": "The energy of the saddle less that of the surface before the step. The path itself starts 0.88 eV above the latter, and no barrier between those two was calculated.", "eV": {"r²SCAN+rVV10": 2.22, "HSE06-D3(BJ)": 2.22, "rev-vdW-DF2": 1.96, "RPBE": 2.0, "ωB97M-V on a cluster": 2.45}, "agreement": "The slab's 3 methods with dispersion span 0.26 eV, or 12% of r²SCAN+rVV10's value.", "zero_point_term_to_add_eV": {"r²SCAN+rVV10": -0.1}}, {"quantity": "reverse barrier", "definition": "The energy of the saddle less that of the path's end.", "eV": {"r²SCAN+rVV10": 0.51, "HSE06-D3(BJ)": 0.56, "rev-vdW-DF2": 0.66, "RPBE": 0.74, "ωB97M-V on a cluster": 0.67}, "agreement": "The slab's 3 methods with dispersion span 0.15 eV, or 29% of r²SCAN+rVV10's value.", "zero_point_term_to_add_eV": {"r²SCAN+rVV10": 0.01}}, {"quantity": "reaction energy", "definition": "The energy of the products apart less that of the surface before the step. It's negative where the step releases energy. The surface after is the lowest of 3 relaxed forms.", "eV": {"r²SCAN+rVV10": 1.75, "HSE06-D3(BJ)": 1.74, "rev-vdW-DF2": 1.36, "RPBE": 1.25, "ωB97M-V on a cluster": 1.85}, "agreement": "The slab's 3 methods with dispersion agree on the sign, and span 0.39 eV, or 22% of r²SCAN+rVV10's value. RPBE, without dispersion, has the same sign as r²SCAN+rVV10.", "zero_point_term_to_add_eV": {"r²SCAN+rVV10": -0.15}}, {"quantity": "reaction energy before anything leaves", "definition": "The energy of the path's end less that of the surface before the step.", "eV": {"r²SCAN+rVV10": 1.71, "HSE06-D3(BJ)": 1.66, "rev-vdW-DF2": 1.3, "RPBE": 1.26, "ωB97M-V on a cluster": 1.78}, "agreement": "The slab's 3 methods with dispersion agree on the sign, and span 0.41 eV, or 24% of r²SCAN+rVV10's value. RPBE, without dispersion, has the same sign as r²SCAN+rVV10.", "zero_point_term_to_add_eV": {"r²SCAN+rVV10": -0.1}}, {"quantity": "desorption energy of what leaves", "definition": "The energy of the products apart less that of the path's end. It includes the surface's relaxation afterwards, and no barrier to it was searched for.", "eV": {"r²SCAN+rVV10": 0.05, "HSE06-D3(BJ)": 0.08, "rev-vdW-DF2": 0.06, "RPBE": -0.01, "ωB97M-V on a cluster": 0.07}, "agreement": "The slab's 3 methods with dispersion agree on the sign, and span 0.03 eV.", "zero_point_term_to_add_eV": {"r²SCAN+rVV10": -0.04}}], "rate_constants": {"about": "log₁₀ of rates in s⁻¹ over one saddle at one site, by harmonic transition-state theory. Each takes its method's energies, and r²SCAN+rVV10's quantum vibrations of the atoms that the zero-point terms cover, with those under 50 cm⁻¹ raised to that. The spread is that of the methods with dispersion. It isn't the whole error, since tunnelling, other paths, anharmonic motion and the other atoms' entropy are left out. None is given where a barrier is too low for the theory, or from a molecule that the method binds by under 3kT. They haven't been checked against measurements, and aren't rates of growth or etching.", "tables": [{"of": "From the surface before the step over the saddle.", "rates": [{"celsius": 300, "log10_per_second": {"r²SCAN+rVV10": -5.3, "HSE06-D3(BJ)": -5.4, "rev-vdW-DF2": -3.1, "RPBE": -3.4, "ωB97M-V on a cluster": -7.4}, "spread_in_decades": 4.3}, {"celsius": 400, "log10_per_second": {"r²SCAN+rVV10": -2.5, "HSE06-D3(BJ)": -2.6, "rev-vdW-DF2": -0.6, "RPBE": -0.9, "ωB97M-V on a cluster": -4.3}, "spread_in_decades": 3.7}, {"celsius": 500, "log10_per_second": {"r²SCAN+rVV10": -0.4, "HSE06-D3(BJ)": -0.5, "rev-vdW-DF2": 1.2, "RPBE": 1.0, "ωB97M-V on a cluster": -2.0}, "spread_in_decades": 3.2}]}]}, "states": {"about": "All of these are r²SCAN+rVV10's, unless a key names another method. An atom's number is its place in the cell, and a bonded neighbour is any atom within about 1.3 times the sum of the covalent radii, which at a saddle can be a mere contact. Energies count from the surface before the step, with any arriving gas far away. An imaginary wavenumber is from DFT's curvature along a direction that the optimiser's model gave, so its size is a lower limit. Stiff vibrations are the harmonic ones above 1300 cm⁻¹, of the atoms around the reacting bonds alone. Bader's charges are left out where their basins were doubtful, and on a slab with covalent bonds between like atoms, where their signs can mislead. Löwdin's are on another scale, and are too positive by the electrons that their orbitals miss, as their mean shows. A slab's gap and edges are those of the whole thin slab at its k-points, surface states and underside included, so they aren't the material's own. Those points omit Γ, so they can overstate even the slab's gap, and serve only to compare states. Where a molecule has no bound empty level, its LUMO is a state of its box. The dipole is the whole cell's, and is positive where its positive end is on top.", "in_order": [{"state": "the surface before the step", "is": "a minimum", "energy_eV": 0.0, "lengths_Å": {"H159–H160": 3.5, "Ge11–H159": 1.54, "Si12–H160": 1.49, "Ge11–H160": 3.27}, "stiff_vibrations_per_cm": [2052, 2158], "bonded_neighbours_Å": {"Ge11": "H159 1.54, Si12 2.45, Ge23 2.45, Ge27 2.45", "Si12": "H160 1.49, Ge28 2.40, Ge24 2.40, Ge11 2.45", "H159": "Ge11 1.54", "H160": "Si12 1.49"}, "loewdin_charges_e": {"Ge11": 0.07, "Si12": 0.22, "H159": -0.02, "H160": -0.04, "mean of all atoms": 0.03}, "gap_eV": {"r²SCAN+rVV10": 1.77, "HSE06-D3(BJ)": 2.16}, "band_edges_from_the_vacuum_eV": {"r²SCAN+rVV10": {"highest_filled": -5.12, "lowest_empty": -3.35}, "HSE06-D3(BJ)": {"highest_filled": -5.29, "lowest_empty": -3.13}}, "dipole_e_Å": 0.2}, {"state": "the path's start", "is": "a minimum", "energy_eV": 0.88, "lengths_Å": {"H159–H160": 2.35, "Ge11–H159": 1.87, "Si12–H160": 1.49, "Ge11–H160": 4.13}, "other_bonds_since_the_reactants": "Si12–H159 formed, and Ge11–Si12 parted"}, {"state": "the saddle", "is": "a saddle", "energy_eV": 2.22, "lengths_Å": {"H159–H160": 1.02, "Ge11–H159": 2.08, "Si12–H160": 1.65, "Ge11–H160": 3.04}, "angles_deg": {"Ge11–H159–H160": 154, "Si12–H160–H159": 75}, "imaginary_wavenumber_per_cm": 931, "stiff_vibrations_per_cm": [1453, 1768], "bonded_neighbours_Å": {"Ge11": "Ge23 2.51, Ge27 2.51, Si12 2.56", "Si12": "H160 1.65, H159 1.69, Ge28 2.40, Ge24 2.40, Ge11 2.56", "H159": "Si12 1.69", "H160": "Si12 1.65"}, "loewdin_charges_e": {"Ge11": -0.18, "Si12": 0.25, "H159": 0.15, "H160": 0.05, "mean of all atoms": 0.03}, "gap_eV": {"r²SCAN+rVV10": 1.72, "HSE06-D3(BJ)": 2.1}, "dipole_e_Å": 0.22}, {"state": "the path's end", "is": "a minimum", "energy_eV": 1.71, "lengths_Å": {"H159–H160": 0.74, "Ge11–H159": 4.52, "Si12–H160": 3.48, "Ge11–H160": 4.96}, "stiff_vibrations_per_cm": [4392], "bonded_neighbours_Å": {"Ge11": "Si12 2.42, Ge27 2.52, Ge23 2.52", "Si12": "Ge28 2.38, Ge24 2.38, Ge11 2.42", "H159": "H160 0.74", "H160": "H159 0.74"}, "loewdin_charges_e": {"Ge11": -0.14, "Si12": 0.29, "H159": 0.04, "H160": 0.03, "mean of all atoms": 0.03}, "gap_eV": {"r²SCAN+rVV10": 1.15, "HSE06-D3(BJ)": 1.52}, "dipole_e_Å": 0.15}, {"state": "the surface after the step", "is": "a minimum", "bonded_neighbours_Å": {"Ge11": "Si12 2.42, Ge23 2.52, Ge27 2.52", "Si12": "Ge24 2.38, Ge28 2.38, Ge11 2.42"}, "loewdin_charges_e": {"Ge11": -0.14, "Si12": 0.28, "mean of all atoms": 0.03}, "gap_eV": {"r²SCAN+rVV10": 1.12, "HSE06-D3(BJ)": 1.49}, "band_edges_from_the_vacuum_eV": {"r²SCAN+rVV10": {"highest_filled": -5.08, "lowest_empty": -3.96}, "HSE06-D3(BJ)": {"highest_filled": -5.24, "lowest_empty": -3.75}}, "dipole_e_Å": 0.13}, {"state": "the leaving gas", "is": "a molecule of H₂", "lengths_Å": {"H159–H160": 0.74}, "stiff_vibrations_per_cm": [4430], "bonded_neighbours_Å": {"H159": "H160 0.74", "H160": "H159 0.74"}, "loewdin_charges_e": {"H159": 0.04, "H160": 0.04, "mean of all atoms": 0.04}, "homo_lumo_gap_eV": {"r²SCAN+rVV10": 10.91, "HSE06-D3(BJ)": 11.49}}]}, "structures": {"about": "Positions in Å of the reacting groups and the atoms that hold them, with the vacuum along +z. The slab is periodic in its plane, so two bonded atoms may be printed a cell apart. The minima and saddles are r²SCAN+rVV10's.", "the path's start": "Ge11 8.23 8.00 15.76; Si12 11.63 8.00 15.29; Ge23 8.10 6.10 14.12; Ge24 11.91 5.98 14.05; Ge27 8.10 9.90 14.12; Ge28 11.91 10.02 14.05; H159 10.10 8.00 15.71; H160 12.26 8.00 16.64", "the saddle": "Ge11 8.61 8.00 15.66; Si12 11.08 8.00 14.99; Ge23 8.14 6.08 14.11; Ge24 11.88 5.95 14.04; Ge27 8.14 9.92 14.11; Ge28 11.88 10.05 14.04; H159 10.49 8.00 16.58; H160 11.51 8.00 16.58", "the path's end": "Ge11 8.62 8.00 15.69; Si12 10.90 8.00 14.86; Ge23 8.12 6.09 14.13; Ge24 11.90 5.99 14.08; Ge27 8.13 9.91 14.13; Ge28 11.90 10.01 14.08; H159 12.64 8.01 17.76; H160 13.28 8.02 17.39"}, "notes_on_the_results": {"doubts": ["As relaxed, the path's start differs from the surface as it was built and described: it has gained 1 Si–H bond and has lost 1 Ge–Si bond.", "The path's start lies 0.88 eV above the surface before the step. No path up to it was converged, so a higher saddle may lie there.", "By the path's start, Ge11–Si12 parted too. The equation doesn't show that, and the energies include it."]}, "run_times": ["relaxations with the learned potential PET-MAD and D3(BJ) (160 atoms): 23 s on 8 vCPUs (Intel Xeon).", "search for the step's paths with the learned potential PET-MAD and D3(BJ) (160 atoms): 1,664 s on 16 vCPUs (AMD EPYC).", "r²SCAN+rVV10 relaxation in our DFT code, with the learned potential PET-MAD choosing the steps, 4 runs (158 to 160 atoms): 146 to 395 s each on 16 vCPUs (AMD EPYC, Intel Xeon).", "r²SCAN+rVV10 single point in our DFT code, with a search for lower electronic states, 8 runs (158 to 160 atoms): 241 to 1,294 s each on 16 vCPUs (AMD EPYC, Intel Xeon, Intel Xeon Platinum 8259CL).", "r²SCAN+rVV10 search for saddles and their ends in our DFT code, with the learned potential PET-MAD choosing the steps (160 atoms): 10,695 s on 16 vCPUs (Intel Xeon).", "r²SCAN+rVV10 relaxation of a molecule in our DFT code, with the learned potential PET-MAD choosing the steps (2 atoms): 37 s on 8 vCPUs (Intel Xeon).", "r²SCAN+rVV10 single point of a molecule in our DFT code, with a search for lower electronic states (2 atoms): 48 s on 8 vCPUs (Intel Xeon).", "rev-vdW-DF2 single point of a molecule in our DFT code, with a search for lower electronic states (2 atoms): 20 s on 8 vCPUs (Intel Xeon).", "RPBE single point of a molecule in our DFT code, with a search for lower electronic states (2 atoms): 10 s on 8 vCPUs (Intel Xeon).", "HSE06-D3(BJ) single point of a molecule in our DFT code, with a search for lower electronic states (2 atoms): 17 s on 8 vCPUs (Intel Xeon).", "rev-vdW-DF2 single point in our DFT code, with a search for lower electronic states (160 atoms): 327 s on 16 vCPUs (Intel Xeon).", "RPBE single point in our DFT code, with a search for lower electronic states (160 atoms): 344 s on 16 vCPUs (Intel Xeon).", "HSE06-D3(BJ) single point in our DFT code, with a search for lower electronic states (160 atoms): 36 s on one H100.", "rev-vdW-DF2 single points on 3 structures in our DFT code, with a search for lower electronic states (160 atoms): 588 s on 16 vCPUs (AMD EPYC).", "RPBE single points on 3 structures in our DFT code, with a search for lower electronic states (160 atoms): 432 s on 16 vCPUs (AMD EPYC).", "HSE06-D3(BJ) single points on 3 structures in our DFT code, with a search for lower electronic states (160 atoms): 107 s on one H100.", "r²SCAN+rVV10 force constants by finite differences in our DFT code, 4 runs (158 to 160 atoms): 951 to 1,955 s each on 16 vCPUs (AMD EPYC, Intel Xeon).", "r²SCAN+rVV10 force constants by finite differences in our DFT code (2 atoms): 44 s on 8 vCPUs (Intel Xeon).", "single points of a molecule or a capped cluster in HSE06-D3(BJ), ωB97M-V, r²SCAN+rVV10, in a triple-zeta basis, in our DFT code, 5 runs (2 to 23 atoms): 5 to 66 s each on 8 vCPUs (AMD EPYC, Intel Xeon)."]}